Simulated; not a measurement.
{"formula": "Mg5RhAu2", "space_group": "Pbam", "property": "relaxed structure and formation energy", "method": {"name": "r²SCAN", "program": "dft", "known_error": "On alloys and other crystals with few anions or none in our tests, it missed measured formation enthalpies by 0.05 eV per atom and volumes by 1.5% on average. Its competing phases and elements may have used any of our builds. Put on one zero, their energies agreed within 0.13 meV per atom in nine of ten, but about one magnetic run in fifty ended in another state."}, "notes": ["A learned potential took the relaxation's first steps, and DFT finished it. No distortion of lower symmetry was looked for, except any that an order of spins or orbitals brings, so the crystal may be unstable against one.", "The values with spin–orbit coupling rest on a further run, with no atom moved. All the others leave it out.", "The hull is built from a list of measured and predicted phases of these elements, in the same method. Most of those were relaxed by a learned potential and then loosely by DFT, which in a few left the potential's cell as it was.", "In our tests the cohesive energies of 22 transition metals missed by 0.4 eV per atom on average, and a compound carries its elements' errors in proportion.", "The states at the Fermi level are averaged over about 0.1 eV.", "A label such as Mg1 counts that element's sites, in the structure's order.", "The formation energy is relative to hcp Mg, fcc Rh and fcc Au.", "Our list of phases has no other structure of this formula, so none was compared."], "structure": {"cell": {"a": 5.659, "b": 11.142, "c": 4.417}, "sites": [["Mg", "2a", 0, 0, 0], ["Mg", "4g", 0.0976, 0.2661, 0], ["Mg", "4h", 0.174, 0.6063, 0.5], ["Rh", "2c", 0, 0.5, 0], ["Au", "4h", 0.1728, 0.8652, 0.5]], "relaxed_in": "r²SCAN", "before_relaxation": {"source": "a calculated one from the Alexandria database", "space_group": "Pbam", "cell": {"a": 5.718, "b": 11.255, "c": 4.447}, "sites": [["Mg", "2a", 0, 0, 0], ["Mg", "4g", 0.097, 0.2665, 0], ["Mg", "4h", 0.1737, 0.6056, 0.5], ["Rh", "2c", 0, 0.5, 0], ["Au", "4h", 0.1693, 0.8637, 0.5]]}}, "values": {"formation_energy_eV_per_atom": -0.492, "energy_above_hull_meV_per_atom": 26, "cohesive_energy_eV_per_atom": 3.1, "band_gap_eV": 0.0, "states_at_fermi_level_per_eV_per_atom": 0.28, "unenhanced_sommerfeld_coefficient_mJ_per_K2_per_mol_of_atoms": 0.66, "density_g_per_cm3": 7.37, "volume_Å3_per_atom": 17.41, "magnetic_order": "none", "formation_energy_with_spin_orbit_eV_per_atom": -0.499, "band_gap_with_spin_orbit_eV": 0.0, "states_at_fermi_level_with_spin_orbit_per_eV_per_atom": 0.28, "dimensions_of_bonding": 3, "is_polar": false, "nearest_neighbours_Å": {"Mg–Rh": 2.66, "Mg–Au": 2.79}, "neighbours": {"Mg1": "2 Rh at 2.83 Å, 4 Au at 2.84 Å and 6 Mg (2 at 3.02 and 4 at 3.11 Å)", "Mg2": "1 Rh at 2.66 Å, 4 Au (2 at 2.79 and 2 at 3.06 Å) and 7 Mg at 2.85 to 3.12 Å", "Mg3": "2 Rh at 2.69 Å, 4 Au at 2.82 to 2.88 Å and 7 Mg at 3.04 to 3.12 Å", "Rh": "8 Mg (2 at 2.66, 4 at 2.69 and 2 at 2.83 Å) and 4 Au at 3.25 Å [distorted cuboctahedron]", "Au": "10 Mg at 2.79 to 3.06 Å and 2 Rh at 3.25 Å"}, "shortest_distances_of_other_pairs_Å": {"Au–Au": 3.58}, "lowest_mixture_of_other_formulas": [{"formula": "Mg2Au", "space_group": "Pnma", "share_of_atoms": 0.625, "formation_energy_eV_per_atom": -0.512}, {"formula": "Mg3Rh2Au", "space_group": "Cmmm", "share_of_atoms": 0.25, "formation_energy_eV_per_atom": -0.576, "structure_is_from": "Alexandria"}, {"formula": "Mg2Rh", "space_group": "I4/mmm", "share_of_atoms": 0.125, "formation_energy_eV_per_atom": -0.429, "structure_is_from": "the Materials Project"}], "energy_above_that_mixture_meV_per_atom": 26}, "notes_on_the_results": {"notes": ["No lower state came from starting with parallel or opposed spins."]}, "run_times": {"relaxation_and_ground_state": ["The learned potential PET-MAD, first guess at the structure, which DFT may not use (16 atoms): 10 s on 4 vCPUs (AMD EPYC).", "r²SCAN single point, 5 runs (16 atoms): from 15 s (126 k-points, light settings) to 24 s (32 k-points, spin-polarised) on 4 vCPUs (AMD EPYC), summing to 86 s.", "r²SCAN single point, 9 runs: from 7 s (16 atoms, 126 k-points, spin-polarised, light settings) to 47 s (32 atoms, 60 k-points, spin-polarised, light settings) on 16 vCPUs, summing to 3.0 min.", "r²SCAN relaxation, 2 runs (16 atoms): 13 s (140 k-points, 6 steps) and 27 s (336 k-points, 5 steps) on 16 vCPUs (AMD EPYC).", "r²SCAN single point with band energies (16 atoms, 168 k-points, bands at 177 k-points): 14 s on 16 vCPUs (AMD EPYC).", "r²SCAN single point with density of states (16 atoms, 64 k-points, 512-point k-mesh for the density of states): 13 s on 16 vCPUs (AMD EPYC).", "r²SCAN+SOC single point with density of states (16 atoms, 64 k-points, 512-point k-mesh for the density of states): 34 s on 16 vCPUs (AMD EPYC).", "Together these used 81 vCPU-minutes."]}}